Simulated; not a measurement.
{"material": "amorphous Ge₂₈Te₅₆Se₁₆", "family": "selector and phase-change alloys", "design": {"base": "Te", "second": "Se", "second_percent": 16, "third": "Ge", "third_percent": 28, "fourth": null, "fourth_percent": 0}, "nominal_atomic_percent": {"Ge": 28.0, "Se": 16.0, "Te": 56.0}, "method": "One cell of this glass, which learned potentials quenched from the melt and DFT then relaxed. One cell's values scatter about the glass's. The melts were cooled under a load, which was chosen to bring six trial glasses near their measured densities. So fast a quench leaves more disorder than a real glass has, and the composition may really crystallise or unmix. VASP then calculated the cells in r²SCAN+rVV10 at one k-point, without spin. A cell counts as relaxed if no force is over 0.15 eV/Å. A learned potential proposes how the ions follow a strain or a field, and directions in which it slides are pinned. That can leave one cell's modulus a fifth too high. The moduli are Voigt's averages, an upper bound. Neighbours are counted within 0.4 Å of the sum of their covalent radii but not across four-membered rings, and their means are over the atoms. The mean bond length averages each kind of bond's median. The formation energy is from the elements' crystals and molecules, whose runs had their own cutoff and k-meshes, with no correction. The electrons' responses are plain r²SCAN's. The spectrum is of independent electrons on a finer mesh, with the empty bands raised by HSE06's shift. Tauc's line is fitted where α is 100,000 to 400,000 per cm. The index is at 1550 nm, from that spectrum alone. The index leaves out the defects' absorption, below the Tauc gap or under 0.25 eV in r²SCAN. A nearly gapless cell's index can be a fifth from the others'.", "check_against_measurements": {"summary": "Against measurements on chalcogenide films and glasses, this method's mean error, and its root-mean-square error in a change, were: density 3% low and 4% (32 cases, and 1 with no value); Young's modulus 14% low and 20% (32 cases); index 7% high and 11% (18 cases); dielectric constant κ 4% high and 24% (8 cases, and 2 with no value); Tauc gap 22% low and 29% (27 cases). Over amorphous materials of all sorts, they were 1% high and 2% for 50 bond lengths, and 1% high and 13% for 53 coordination numbers. Between like materials the Tauc gap did no better than predicting no change. There were too few cases to judge dielectric constant κ. No formation energy or thermal conductivity was compared.", "properties": {"density": {"bar": "met", "least_change_taken_as_resolved": "10%"}, "Young's modulus": {"bar": "missed, with an error in a change of 20%, against a bar of 13% and 44% for predicting no change", "least_change_taken_as_resolved": "22%"}, "refractive index": {"bar": "missed, with an error in a change of 11%, against a bar of 3.5% and 22% for predicting no change", "least_change_taken_as_resolved": "13%"}, "mean bond length": {"bar": "missed, with an error in a change of 2.7% among films, against a bar of 2% and 22% for predicting no change", "least_change_taken_as_resolved": "4%"}, "mean coordination number": {"bar": "missed, with an error in a change of 13% (15% among films), against a bar of 10% and 69% for predicting no change", "least_change_taken_as_resolved": "17%"}}, "failed": {"Tauc gap, between like materials": "an error in a change of 29%, against a bar of 9% and 24% for predicting no change"}}, "atoms_in_the_cell": {"Ge": 28, "Se": 16, "Te": 56}, "density_g_per_cm3": 5.032, "youngs_modulus_gpa": 18.387, "mean_coordination": 2.6, "mean_bond_length_angstrom": 2.601, "formation_energy_ev_per_atom": -0.005, "static_dielectric_constant": 17.495, "refractive_index": 3.624, "tauc_gap_ev": 0.749, "bulk_modulus_gpa": 13.13, "shear_modulus_gpa": 7.258, "electronic_dielectric_constant": 11.395, "hse06_gap_between_levels_at_gamma_ev": 1.066, "failures": [], "structure_from_the_learned_potential": {"cubic_cell_side_angstrom": 14.99, "positions_angstrom": {"Ge": [[11.986, 9.902, 4.242], [10.033, 10.274, 1.338], [1.716, 5.844, 6.079], [5.951, 7.622, 12.899], [4.997, 5.101, 0.098], [13.17, 13.981, 9.697], [5.976, 0.237, 8.563], [2.231, 12.243, 6.163], [14.569, 8.123, 10.539], [4.408, 6.018, 4.034], [6.017, 3.504, 13.297], [10.404, 1.42, 5.381], [8.786, 8.896, 3.0], [13.426, 1.835, 7.039], [2.619, 4.63, 12.768], [1.208, 13.167, 1.053], [14.105, 0.662, 14.352], [0.848, 9.388, 13.25], [10.087, 0.036, 2.07], [3.475, 2.569, 2.621], [5.611, 7.089, 5.976], [13.707, 10.397, 10.52], [4.105, 13.854, 3.226], [7.366, 13.279, 0.845], [2.582, 1.313, 14.26], [11.596, 7.147, 1.525], [8.063, 5.662, 10.168], [14.15, 6.575, 12.449]], "Se": [[14.939, 7.534, 14.451], [4.475, 1.535, 0.597], [11.236, 8.842, 14.858], [11.634, 11.574, 2.552], [14.589, 2.546, 8.974], [0.608, 2.273, 0.243], [1.809, 8.628, 11.171], [2.758, 10.144, 14.413], [2.573, 5.085, 0.095], [4.132, 12.019, 4.752], [11.445, 3.107, 6.699], [3.395, 4.328, 5.336], [0.501, 4.71, 11.752], [5.479, 7.476, 0.189], [1.9, 14.642, 2.789], [8.638, 11.472, 14.75]], "Te": [[12.924, 1.546, 10.627], [11.227, 10.531, 9.722], [2.138, 14.607, 7.321], [9.265, 6.431, 2.419], [7.871, 10.007, 10.809], [6.19, 9.582, 5.719], [8.53, 7.395, 12.538], [2.024, 8.326, 5.252], [2.309, 10.317, 7.887], [14.455, 4.96, 5.06], [1.628, 10.674, 1.694], [12.805, 14.321, 7.056], [8.891, 2.33, 1.674], [13.682, 13.564, 0.856], [11.447, 7.604, 8.287], [7.954, 14.535, 10.143], [3.253, 2.238, 11.926], [4.925, 5.523, 11.629], [8.364, 13.463, 3.201], [6.877, 14.127, 6.39], [8.051, 6.052, 6.164], [6.335, 13.85, 12.264], [5.762, 4.377, 2.527], [0.135, 12.244, 4.529], [8.367, 2.687, 4.396], [2.114, 5.698, 8.63], [14.207, 6.901, 8.327], [11.723, 1.662, 14.043], [13.414, 10.804, 6.187], [7.812, 3.725, 7.834], [6.247, 9.369, 2.988], [12.694, 4.994, 0.635], [9.622, 14.402, 6.962], [9.669, 9.491, 5.354], [8.803, 3.158, 11.626], [13.888, 11.115, 12.986], [4.903, 12.529, 1.071], [13.334, 7.903, 3.305], [10.721, 5.341, 9.86], [12.114, 0.572, 3.57], [10.737, 14.141, 14.634], [5.316, 9.919, 11.894], [0.256, 12.097, 9.192], [8.508, 4.798, 13.864], [3.787, 14.087, 9.459], [5.279, 2.768, 8.433], [2.284, 13.744, 13.652], [11.083, 13.077, 11.015], [0.062, 14.881, 12.062], [4.728, 7.01, 8.449], [7.433, 0.481, 14.249], [0.175, 2.31, 5.151], [5.063, 1.034, 4.181], [7.823, 8.133, 8.594], [2.598, 7.279, 2.69], [11.879, 5.386, 12.935]]}}, "structure_relaxed_by_dft": {"cubic_cell_side_angstrom": 15.104, "positions_angstrom": {"Ge": [[12.103, 10.053, 4.257], [10.166, 10.165, 1.37], [1.527, 5.865, 5.891], [6.139, 7.754, 13.098], [5.09, 5.059, 0.079], [13.42, 14.199, 9.861], [5.825, 0.392, 8.694], [2.221, 12.425, 6.029], [14.642, 8.109, 10.556], [4.409, 6.108, 3.951], [6.126, 3.546, 13.282], [10.361, 1.234, 5.635], [8.943, 8.85, 3.103], [13.45, 1.949, 7.058], [2.757, 4.878, 12.878], [1.225, 13.246, 0.847], [14.294, 0.753, 14.43], [0.938, 9.433, 13.19], [10.044, 0.206, 2.208], [3.576, 2.64, 2.504], [5.551, 6.992, 6.036], [13.825, 10.422, 10.57], [4.213, 13.822, 3.113], [7.541, 13.018, 0.644], [2.777, 1.346, 14.403], [11.874, 7.128, 1.654], [8.078, 6.065, 10.454], [14.322, 6.571, 12.497]], "Se": [[0.068, 7.605, 14.455], [4.723, 1.453, 0.593], [11.51, 8.776, 15.08], [11.664, 11.638, 2.506], [14.616, 2.727, 8.98], [0.775, 2.271, 0.287], [1.828, 8.613, 11.109], [2.835, 10.241, 14.365], [2.653, 5.129, 0.144], [4.179, 12.045, 4.716], [11.41, 3.126, 6.687], [3.28, 4.392, 5.184], [0.64, 4.72, 11.858], [5.629, 7.434, 0.257], [1.981, 14.588, 2.653], [8.819, 11.194, 14.779]], "Te": [[13.023, 1.713, 10.719], [11.346, 10.761, 9.839], [2.031, 14.764, 7.229], [9.56, 6.381, 2.606], [7.984, 10.229, 10.974], [6.331, 9.476, 5.868], [8.768, 7.571, 12.844], [1.997, 8.36, 5.168], [2.279, 10.519, 7.788], [14.384, 4.981, 4.868], [1.63, 10.757, 1.487], [12.947, 14.505, 7.206], [9.174, 2.644, 2.101], [13.814, 13.731, 0.753], [11.479, 7.682, 8.491], [7.553, 14.756, 10.477], [3.538, 2.47, 12.145], [5.196, 5.636, 11.676], [8.257, 13.589, 3.025], [7.016, 14.624, 6.563], [7.754, 5.524, 6.066], [5.562, 14.305, 12.433], [5.843, 4.384, 2.535], [0.093, 12.493, 4.43], [8.012, 1.775, 4.579], [2.026, 5.507, 8.465], [14.162, 6.968, 8.297], [11.851, 1.735, 14.082], [13.53, 11.057, 6.157], [7.683, 3.952, 8.358], [6.369, 9.287, 3.127], [13.031, 5.031, 0.692], [9.786, 14.489, 7.404], [9.831, 9.554, 5.427], [8.966, 3.266, 11.841], [14.126, 11.211, 13.018], [5.013, 12.493, 0.911], [13.576, 8.06, 3.389], [10.665, 5.357, 10.064], [12.014, 0.166, 3.87], [10.771, 14.427, 14.928], [5.501, 10.133, 12.237], [0.293, 12.119, 9.256], [8.702, 4.99, 14.054], [3.638, 14.244, 9.399], [5.124, 2.918, 8.565], [2.357, 13.932, 13.612], [11.268, 13.298, 11.116], [0.149, 0.123, 12.074], [4.247, 7.152, 8.325], [7.921, 14.913, 13.97], [0.06, 2.348, 5.122], [4.698, 0.948, 4.337], [7.854, 8.39, 8.908], [2.539, 7.336, 2.62], [12.091, 5.374, 13.169]]}}, "run_times": ["melt and quench on a learned NEP in LAMMPS, and an anneal on PET-MAD-S 1.6, 6 runs (100 atoms): 673 to 742 s each on 4 vCPUs (Intel Xeon).", "r²SCAN+rVV10 relaxation in VASP, 6 runs (100 atoms): 939 to 1,216 s each on 16 vCPUs (AMD EPYC, Intel Xeon).", "r²SCAN response to a field in VASP, 4 runs (100 atoms): 1,127 to 3,684 s each on 16 vCPUs (AMD EPYC, Intel Xeon).", "r²SCAN+rVV10 force constants in VASP, 4 runs (100 atoms): 676 to 1,072 s each on 16 vCPUs (AMD EPYC).", "r²SCAN+rVV10 elastic constants in VASP, 6 runs (100 atoms): 719 to 1,774 s each on 16 vCPUs (AMD EPYC, Intel Xeon).", "HSE06 levels in VASP, 4 runs (100 atoms): 171 to 262 s each on 16 vCPUs (AMD EPYC, Intel Xeon).", "r²SCAN optical spectrum in VASP, 4 runs (100 atoms): 583 to 949 s each on 16 vCPUs (AMD EPYC, Intel Xeon)."]}